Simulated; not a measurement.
{"material": "amorphous Ge₀.₆B₀.₄O₁.₈ on GaN", "family": "amorphous insulators on GaN and silicon carbide", "design": {"channel": "GaN", "host": "Ge", "guest": "B", "share": 0.4, "nitrogen": 0}, "what": "one cell of amorphous Ge₀.₆B₀.₄O₁.₈", "formula": "B18Ge27O81", "method": "Quenched from the melt with the learned potential PET-MAD, which also gave the vibrations, and relaxed with its cell in r²SCAN (our DFT code). The gap with vibrations is from one snapshot, so its difference from the gap at rest is noisy. A gap is at Γ. It passes over one filled level for every 20 anions, and up to as many empty ones that are spread over fewer than ten atoms. The optical permittivity is from r²SCAN in VASP.", "check_against_measurements": {"summary": "Barriers for holes were compared with 18 photoemission values from three groups, mostly of simple oxides on GaN. A change of insulator within one group's values was 0.63 eV off, against 1.03 eV for predicting no change, but among the metal oxides alone it was hardly better than predicting no change. Barriers for electrons failed the same check (1.6 eV off, no better than no change), and oxynitrides, the interface's own dipole and the other properties are unchecked.", "properties": {"barrier for holes": {"bar": "missed, with an error in a change of 0.63 eV, where 0.5 was allowed and predicting no change gives 1.03", "least_change_taken_as_resolved": "0.65 eV"}}, "failed": {"barrier for electrons": "an error in a change of 1.63 eV, against a bar of 0.50 and 1.60 for predicting no change"}}, "known_limit": "Against 12 measured cases on GaN and SiC, ten of this method's conduction edges were within about 0.8 eV, as often high as low. MgO's was about 3 eV too low, and that of an oxide of Al and Ti 1.5 eV too high. So a change in the barrier for electrons between insulators was no better than predicting none.", "caveats": ["By our own rule, a cell is partly crystallised if its cations' strongest Bragg peak is over half a perfect crystal's. Glassy ones have 0.15 to 0.4 of it, and some lie between.", "The hybrid's gaps of these glasses can miss those of real films by about 2 eV either way. Silica's is 9.9 eV against a measured 8.9 (Afanas'ev and Stesmans, 2000), and MgO's barriers on GaN are 2.3 eV for holes and 0.1 for electrons, against a measured 1.2 and 2.8 (Supardan and colleagues, 2019)."], "quench_ps": 14.1, "partly_crystallised": false, "density_g_cm3": 2.749, "optical_permittivity_zz": 2.225, "gap_ev": {"r2scan": 4.347, "hse06": 5.588, "dielectric_dependent_pbe0": 8.532, "dielectric_dependent_pbe0_with_vibrations": 7.608}, "cations": {"B": {"anions_around": 3.0, "median_bond_angstrom": 1.371}, "Ge": {"anions_around": 4.037, "median_bond_angstrom": 1.747}}, "largest_force_left_ev_angstrom": 0.048, "structure_from_learned_potential": {"lattice_angstrom": [[12.695, 0.0, 0.0], [0.0, 12.695, 0.0], [0.0, 0.0, 12.695]], "sites_fractional": [["O", 0.382, 0.875, 0.8829], ["Ge", 0.4295, 0.2458, 0.6296], ["O", 0.9796, 0.374, 0.8772], ["Ge", 0.5874, 0.1707, 0.7934], ["O", 0.1622, 0.2704, 0.9236], ["O", 0.1485, 0.4932, 0.9548], ["O", 0.2108, 0.4415, 0.543], ["O", 0.4777, 0.1286, 0.5705], ["B", 0.0739, 0.3968, 0.3275], ["Ge", 0.6806, 0.8911, 0.9453], ["O", 0.4856, 0.3552, 0.5685], ["O", 0.6461, 0.4543, 0.5357], ["O", 0.2036, 0.6379, 0.8425], ["O", 0.3034, 0.5797, 0.6358], ["O", 0.998, 0.8324, 0.9278], ["O", 0.0169, 0.1439, 0.0677], ["Ge", 0.3168, 0.6202, 0.7655], ["O", 0.6494, 0.278, 0.4992], ["B", 0.3528, 0.9262, 0.9715], ["Ge", 0.2744, 0.482, 0.3431], ["B", 0.1791, 0.7802, 0.4995], ["Ge", 0.6956, 0.4905, 0.9389], ["Ge", 0.9899, 0.845, 0.2119], ["Ge", 0.3326, 0.8363, 0.3504], ["Ge", 0.5496, 0.7824, 0.2823], ["B", 0.2491, 0.9039, 0.6288], ["O", 0.1163, 0.6671, 0.0047], ["B", 0.662, 0.9578, 0.7393], ["O", 0.331, 0.5203, 0.2219], ["B", 0.5526, 0.0585, 0.5958], ["O", 0.1509, 0.0375, 0.1336], ["O", 0.4838, 0.2222, 0.2908], ["O", 0.8984, 0.6305, 0.9604], ["O", 0.5086, 0.6511, 0.9981], ["B", 0.8786, 0.3706, 0.3197], ["O", 0.8067, 0.9376, 0.9218], ["O", 0.5875, 0.7775, 0.4186], ["O", 0.2999, 0.9365, 0.2612], ["O", 0.6976, 0.243, 0.7621], ["B", 0.3541, 0.4529, 0.1404], ["O", 0.1826, 0.1208, 0.4575], ["O", 0.9379, 0.7455, 0.133], ["O", 0.5541, 0.9256, 0.292], ["O", 0.0186, 0.1361, 0.297], ["Ge", 0.8377, 0.6321, 0.8362], ["Ge", 0.4628, 0.5284, 0.9509], ["Ge", 0.116, 0.389, 0.8732], ["Ge", 0.1911, 0.344, 0.6367], ["O", 0.9342, 0.9634, 0.1714], ["Ge", 0.7576, 0.3719, 0.5068], ["O", 0.4045, 0.5339, 0.8271], ["O", 0.8988, 0.5172, 0.7868], ["O", 0.2811, 0.8786, 0.036], ["O", 0.3737, 0.7438, 0.753], ["O", 0.9483, 0.8181, 0.339], ["O", 0.5916, 0.1303, 0.9213], ["O", 0.8331, 0.3362, 0.6154], ["O", 0.6998, 0.7633, 0.9882], ["O", 0.3016, 0.916, 0.7225], ["Ge", 0.5375, 0.9083, 0.4319], ["O", 0.7515, 0.9332, 0.6962], ["Ge", 0.9903, 0.7204, 0.0088], ["B", 0.5868, 0.3623, 0.5335], ["Ge", 0.9961, 0.8637, 0.4588], ["O", 0.3676, 0.4925, 0.041], ["O", 0.9992, 0.0713, 0.5976], ["O", 0.8521, 0.7533, 0.7765], ["O", 0.5115, 0.1441, 0.127], ["B", 0.7643, 0.2227, 0.2247], ["O", 0.0917, 0.9612, 0.4332], ["O", 0.1359, 0.148, 0.7797], ["O", 0.0761, 0.2759, 0.6124], ["O", 0.8225, 0.1426, 0.1841], ["O", 0.3623, 0.3456, 0.1507], ["O", 0.568, 0.4372, 0.9341], ["Ge", 0.2198, 0.9207, 0.1514], ["O", 0.9215, 0.1989, 0.7609], ["O", 0.705, 0.5936, 0.8457], ["O", 0.181, 0.4147, 0.7545], ["Ge", 0.5264, 0.0607, 0.022], ["B", 0.554, 0.1918, 0.2135], ["O", 0.2955, 0.2534, 0.6323], ["O", 0.8038, 0.4085, 0.9159], ["B", 0.11, 0.0914, 0.0502], ["O", 0.8492, 0.4135, 0.4154], ["O", 0.1099, 0.3119, 0.3829], ["O", 0.0731, 0.7634, 0.5156], ["O", 0.6231, 0.7134, 0.1929], ["O", 0.398, 0.0211, 0.9987], ["Ge", 0.8975, 0.8697, 0.841], ["B", 0.2743, 0.5293, 0.5466], ["O", 0.4005, 0.902, 0.4534], ["Ge", 0.0359, 0.1665, 0.6875], ["B", 0.8942, 0.4353, 0.8587], ["B", 0.1555, 0.0233, 0.4946], ["B", 0.1485, 0.1711, 0.8838], ["O", 0.4146, 0.7488, 0.2795], ["O", 0.2211, 0.7728, 0.4001], ["O", 0.9754, 0.3962, 0.2821], ["Ge", 0.9528, 0.0986, 0.1821], ["B", 0.1574, 0.5985, 0.9324], ["O", 0.1247, 0.8286, 0.1868], ["O", 0.2083, 0.9925, 0.5839], ["Ge", 0.8772, 0.9954, 0.6327], ["O", 0.8862, 0.9022, 0.5303], ["O", 0.2491, 0.1873, 0.2588], ["O", 0.3343, 0.3599, 0.3726], ["O", 0.1566, 0.0898, 0.9542], ["O", 0.6572, 0.2152, 0.225], ["B", 0.3493, 0.8427, 0.7861], ["Ge", 0.6292, 0.6714, 0.0622], ["O", 0.6988, 0.5523, 0.064], ["O", 0.948, 0.9551, 0.7487], ["O", 0.5948, 0.0524, 0.7016], ["Ge", 0.3573, 0.2727, 0.2683], ["O", 0.6131, 0.9157, 0.8251], ["O", 0.7936, 0.1078, 0.6057], ["Ge", 0.8098, 0.2191, 0.6838], ["Ge", 0.1389, 0.1837, 0.3438], ["O", 0.8077, 0.3119, 0.2657], ["O", 0.2399, 0.8064, 0.5846], ["O", 0.5925, 0.9837, 0.5313], ["O", 0.6075, 0.9518, 0.0449], ["O", 0.3055, 0.5659, 0.4489], ["O", 0.4718, 0.2338, 0.7616], ["O", 0.1384, 0.4816, 0.313]]}, "structure_after_r2scan": {"lattice_angstrom": [[12.372, 0.126, 0.104], [0.126, 13.548, -0.26], [0.104, -0.26, 12.447]], "sites_fractional": [["O", 0.3935, 0.8728, 0.8746], ["Ge", 0.429, 0.2411, 0.62], ["O", 0.9897, 0.392, 0.8612], ["Ge", 0.5715, 0.1646, 0.8063], ["O", 0.1686, 0.2878, 0.9373], ["O", 0.1547, 0.497, 0.9671], ["O", 0.1999, 0.4364, 0.5476], ["O", 0.4687, 0.1227, 0.5667], ["B", 0.0657, 0.3667, 0.3358], ["Ge", 0.6823, 0.8959, 0.9364], ["O", 0.4778, 0.3398, 0.5488], ["O", 0.6509, 0.4237, 0.5341], ["O", 0.1699, 0.6295, 0.843], ["O", 0.277, 0.5843, 0.6313], ["O", 0.0213, 0.822, 0.9015], ["O", 0.0533, 0.1543, 0.0721], ["Ge", 0.2897, 0.6196, 0.7663], ["O", 0.6511, 0.2547, 0.5359], ["B", 0.3639, 0.9002, 0.9758], ["Ge", 0.2595, 0.4672, 0.3364], ["B", 0.1617, 0.7883, 0.489], ["Ge", 0.6986, 0.5204, 0.9037], ["Ge", 0.9758, 0.8746, 0.1923], ["Ge", 0.3303, 0.8282, 0.3472], ["Ge", 0.5557, 0.7832, 0.28], ["B", 0.2441, 0.9013, 0.6266], ["O", 0.0904, 0.6548, 0.0182], ["B", 0.6649, 0.9763, 0.7371], ["O", 0.3166, 0.5011, 0.2122], ["B", 0.5468, 0.0591, 0.5943], ["O", 0.1764, 0.0341, 0.1265], ["O", 0.4975, 0.2377, 0.2898], ["O", 0.8781, 0.667, 0.9406], ["O", 0.4824, 0.6451, 0.0128], ["B", 0.8732, 0.3286, 0.3553], ["O", 0.8198, 0.8975, 0.9174], ["O", 0.5951, 0.783, 0.4182], ["O", 0.3007, 0.9208, 0.258], ["O", 0.7024, 0.2006, 0.8311], ["B", 0.3526, 0.4336, 0.1329], ["O", 0.1933, 0.1148, 0.4646], ["O", 0.9171, 0.7828, 0.1124], ["O", 0.5525, 0.9175, 0.2914], ["O", 0.0323, 0.1227, 0.2997], ["Ge", 0.8506, 0.6451, 0.8045], ["Ge", 0.4546, 0.5318, 0.9455], ["Ge", 0.1285, 0.3973, 0.8804], ["Ge", 0.1921, 0.3463, 0.642], ["O", 0.9358, 0.9889, 0.1458], ["Ge", 0.7622, 0.3386, 0.5495], ["O", 0.3838, 0.5442, 0.8275], ["O", 0.9274, 0.5355, 0.7748], ["O", 0.2757, 0.8593, 0.0239], ["O", 0.3415, 0.7369, 0.7617], ["O", 0.9296, 0.8637, 0.323], ["O", 0.5065, 0.1222, 0.9165], ["O", 0.8051, 0.3325, 0.6819], ["O", 0.6324, 0.7815, 0.9624], ["O", 0.301, 0.9051, 0.72], ["Ge", 0.5351, 0.9043, 0.4334], ["O", 0.7599, 0.9533, 0.6963], ["Ge", 0.9829, 0.7355, 0.9962], ["B", 0.5867, 0.3412, 0.5356], ["Ge", 0.9899, 0.8895, 0.4454], ["O", 0.383, 0.4614, 0.0326], ["O", 0.0128, 0.0859, 0.6159], ["O", 0.8753, 0.753, 0.7381], ["O", 0.4982, 0.1313, 0.1392], ["B", 0.7675, 0.2178, 0.23], ["O", 0.1027, 0.9652, 0.4307], ["O", 0.1542, 0.1613, 0.7941], ["O", 0.0697, 0.2861, 0.6388], ["O", 0.8514, 0.1779, 0.1706], ["O", 0.3588, 0.3332, 0.1462], ["O", 0.5723, 0.4655, 0.8989], ["Ge", 0.2232, 0.9146, 0.1433], ["O", 0.9333, 0.1972, 0.7995], ["O", 0.715, 0.6081, 0.8034], ["O", 0.207, 0.412, 0.7644], ["Ge", 0.523, 0.0507, 0.0303], ["B", 0.5571, 0.186, 0.2115], ["O", 0.2913, 0.2528, 0.6251], ["O", 0.8103, 0.4397, 0.8916], ["B", 0.1494, 0.1027, 0.0541], ["O", 0.8728, 0.3494, 0.4649], ["O", 0.1129, 0.2943, 0.3939], ["O", 0.0505, 0.782, 0.493], ["O", 0.6327, 0.7241, 0.1808], ["O", 0.4192, 0.9671, 0.0387], ["Ge", 0.9155, 0.8585, 0.8175], ["B", 0.2523, 0.5252, 0.5448], ["O", 0.3954, 0.8911, 0.4555], ["Ge", 0.0455, 0.1779, 0.7091], ["B", 0.9084, 0.4575, 0.8409], ["B", 0.1663, 0.0226, 0.4966], ["B", 0.1749, 0.1925, 0.8973], ["O", 0.4203, 0.7449, 0.2769], ["O", 0.2159, 0.7695, 0.3928], ["O", 0.9616, 0.3549, 0.2981], ["Ge", 0.9711, 0.1107, 0.1744], ["B", 0.1398, 0.5939, 0.9413], ["O", 0.1124, 0.8437, 0.1742], ["O", 0.2187, 0.9904, 0.5849], ["Ge", 0.8875, 0.0147, 0.641], ["O", 0.8849, 0.9432, 0.5207], ["O", 0.2636, 0.1812, 0.2652], ["O", 0.3314, 0.3602, 0.3706], ["O", 0.2103, 0.1213, 0.9661], ["O", 0.6664, 0.188, 0.2032], ["B", 0.341, 0.8351, 0.7856], ["Ge", 0.6119, 0.6849, 0.0475], ["O", 0.6981, 0.5824, 0.0309], ["O", 0.9622, 0.9527, 0.7422], ["O", 0.5932, 0.0616, 0.6996], ["Ge", 0.3621, 0.2725, 0.2676], ["O", 0.6142, 0.9374, 0.822], ["O", 0.8043, 0.1257, 0.634], ["Ge", 0.8101, 0.2153, 0.738], ["Ge", 0.1499, 0.1739, 0.3518], ["O", 0.7828, 0.2863, 0.3125], ["O", 0.2157, 0.8129, 0.5808], ["O", 0.5871, 0.9822, 0.5324], ["O", 0.647, 0.9876, 0.0344], ["O", 0.2771, 0.555, 0.4423], ["O", 0.4879, 0.2491, 0.7478], ["O", 0.121, 0.4488, 0.3106]]}, "run_times": ["r²SCAN and HSE06 on the channel's crystal in our DFT code (4 atoms): 11 s on 16 vCPUs (Intel Xeon).", "melt, quench and vibrations of the glass with PET-MAD, 6 runs (126 atoms): 2,141 to 2,274 s each on 4 vCPUs (AMD EPYC).", "r²SCAN relaxation of the glass in our DFT code, 6 runs (126 atoms): 242 to 1,157 s each on 16 vCPUs (AMD EPYC, Intel Xeon).", "levels of the glass in our DFT code, once with HSE06 and twice with dielectric-dependent PBE0, 6 runs (126 atoms): 483 to 1,275 s each on 16 vCPUs (AMD EPYC, Intel Xeon).", "melt and quench of the insulator on the channel with PET-MAD, 10 runs (303 atoms): 736 to 1,977 s each on 16 vCPUs (AMD EPYC, Intel Xeon).", "r²SCAN relaxation of the stack in our DFT code, 10 runs (393 atoms): 445 to 1,421 s each on 16 vCPUs (AMD EPYC, Intel Xeon)."]}